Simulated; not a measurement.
{"material": "amorphous B₀.₅Ti₀.₅O₁.₀₇N₀.₄₆ on SiGe₃", "family": "amorphous insulators on silicon, germanium and other cubic channels", "design": {"channel": "SiGe3", "host": "B", "guest": "Ti", "share": 0.5, "nitrogen": 0.3}, "what": "one periodic stack of amorphous B₀.₅Ti₀.₅O₁.₀₇N₀.₄₆ and SiGe₃(001), with two interfaces", "formula": "Ti29B29Ge64N31O71Si24", "method": "A stack is periodic, with two abrupt interfaces on SiGe₃(001), and has no native oxide, interlayer, hydrogen or fixed charge. The insulator has just enough extra anions to take the electrons of the faces' cut bonds. The channel is an unstrained, ordered cell of eight atoms, and not a random alloy. The insulator was melted and quenched between the faces by the learned potential PET-MAD, with every mass set to 25 u, under restraints that keep the channel whole, its back bonds free of anions, the anions apart and the film unpolarised. Then r²SCAN relaxed it for up to about eight steps at one k-point, with the channel's inner planes held, and lined up the two sides by the potentials at their atoms. The insulator's edges are medians over 6 cells of the glass alone, which PET-MAD quenched and r²SCAN relaxed. They are from PBE0 with 1/ε∞ of exact exchange, in one snapshot of PET-MAD's zero-point and 300 K vibrations. The channel's edges are HSE06's at r²SCAN's lattice, with the valence edge raised as spin–orbit coupling raises r²SCAN's. The code is our DFT code, but for the channel's lattice and spin–orbit shift and the glass's ε∞, which are VASP's.", "check_against_measurements": {"summary": "This method failed its check, against internal photoemission from one group on 12 channels and photoemission from seven groups on silicon. Between channels, a change in the insulator's conduction edge over the channel's valence edge was 0.68 eV off (root mean square), where 0.5 was allowed and predicting no change gives 0.70. A change of insulator was 0.69 eV off for electrons, against 0.64, and 0.87 for holes, against 0.92. Without silica, both were about twice as far off as predicting no change. Against internal photoemission, the conduction edges of insulators other than silica lay 0.5 eV too low on silicon, on average, and 0.5 eV too high on germanium. Barriers for holes were 0.7 eV too high on average, and Al₂O₃'s and HfO₂'s on silicon 0.9 to 2.3 eV too high. Nine of the alloy channels weren't compared, SiGe among them. The channel's gap, which the barrier for electrons subtracts, is unchecked, as are the density, the permittivity and the bonds.", "properties": {}}, "caveats": ["The potential feels no long-range field, and it sets where the ions near the interface end up, and so the interface's dipole. Melting eight pairs again in r²SCAN moved their mean barriers by up to 0.7 eV, and the standard errors leave that out.", "A stack has a gap if r²SCAN gives it over 0.3 eV at its one k-point. The others are averaged in, and the mean is unsound if they are the majority.", "By our own rule, a cell is partly crystallised if its cations' strongest Bragg peak is over half a perfect crystal's. Glassy ones have 0.15 to 0.4 of it, and some lie between.", "The hybrid's gaps of these glasses can miss those of real films by about 2 eV either way. Silica's is 9.9 eV against a measured 8.9 (Afanas'ev and Stesmans, 2000)."], "this_stack": {"electron_barrier_ev": 1.302, "hole_barrier_ev": 1.949, "r2scan_gap_at_one_k_point_ev": 0.961}, "mean_of_all_stacks": {"electron_barrier_ev": 1.138, "hole_barrier_ev": 2.112, "percent_with_a_gap": 60.0}, "partly_crystallised": false, "strongest_bragg_peak_of_the_cations": 0.165, "mean_atom_of_the_channel_faces": {"bonds_to_insulator_anions": 2.0, "bonds_to_insulator_cations": 0.062, "bonds_along_the_face": 0.0, "share_with_under_four_bonds": 0.0}, "largest_force_left_ev_angstrom": 0.085, "quench_ps": 13.8, "structure_from_learned_potential": {"lattice_angstrom": [[11.229, 0.0, 0.0], [0.0, 11.229, 0.0], [0.0, 0.0, 32.354]], "sites_fractional": [["Ge", 0.983, 0.9877, 0.4255], ["Ge", 0.2714, 0.2733, 0.433], ["Ge", 0.024, 0.5196, 0.4408], ["Ge", 0.2264, 0.7407, 0.4301], ["Ge", 0.528, 0.0194, 0.4408], ["Ge", 0.7341, 0.2434, 0.4273], ["Ge", 0.4858, 0.4782, 0.4249], ["Ge", 0.7715, 0.7662, 0.4244], ["Ge", 0.3749, 0.1155, 0.3944], ["Ge", 0.3688, 0.6254, 0.3887], ["Ge", 0.8654, 0.1242, 0.3852], ["Ge", 0.8839, 0.6144, 0.3894], ["Si", 0.1252, 0.3812, 0.3925], ["Si", 0.1238, 0.876, 0.3855], ["Si", 0.6264, 0.3754, 0.3839], ["Si", 0.6231, 0.883, 0.3905], ["Si", 0.2513, 0.0002, 0.3478], ["Si", 0.2454, 0.4988, 0.3473], ["Si", 0.7443, 0.9969, 0.3455], ["Si", 0.7518, 0.5005, 0.3464], ["Ge", 0.0027, 0.2539, 0.3486], ["Ge", 0.0, 0.7481, 0.3457], ["Ge", 0.4966, 0.2443, 0.3473], ["Ge", 0.5004, 0.7531, 0.3485], ["Ge", 0.1264, 0.1236, 0.3037], ["Ge", 0.3736, 0.3764, 0.3037], ["Ge", 0.1264, 0.6236, 0.3037], ["Ge", 0.3736, 0.8764, 0.3037], ["Ge", 0.6264, 0.1236, 0.3037], ["Ge", 0.8736, 0.3764, 0.3037], ["Ge", 0.6264, 0.6236, 0.3037], ["Ge", 0.8736, 0.8764, 0.3037], ["Ge", 0.0014, 0.9986, 0.2593], ["Ge", 0.2486, 0.2514, 0.2593], ["Ge", 0.0014, 0.4986, 0.2593], ["Ge", 0.2486, 0.7514, 0.2593], ["Ge", 0.5014, 0.9986, 0.2593], ["Ge", 0.7486, 0.2514, 0.2593], ["Ge", 0.5014, 0.4986, 0.2593], ["Ge", 0.7486, 0.7514, 0.2593], ["Ge", 0.3736, 0.1236, 0.216], ["Ge", 0.3736, 0.6236, 0.216], ["Ge", 0.8736, 0.1236, 0.216], ["Ge", 0.8736, 0.6236, 0.216], ["Si", 0.1264, 0.3764, 0.2159], ["Si", 0.1264, 0.8764, 0.2159], ["Si", 0.6264, 0.3764, 0.2159], ["Si", 0.6264, 0.8764, 0.2159], ["Si", 0.2486, 0.9986, 0.1735], ["Si", 0.2486, 0.4986, 0.1735], ["Si", 0.7486, 0.9986, 0.1735], ["Si", 0.7486, 0.4986, 0.1735], ["Ge", 0.0014, 0.2514, 0.1735], ["Ge", 0.0014, 0.7514, 0.1735], ["Ge", 0.5014, 0.2514, 0.1735], ["Ge", 0.5014, 0.7514, 0.1735], ["Ge", 0.1264, 0.1236, 0.1302], ["Ge", 0.3736, 0.3764, 0.1302], ["Ge", 0.1264, 0.6236, 0.1302], ["Ge", 0.3736, 0.8764, 0.1302], ["Ge", 0.6264, 0.1236, 0.1302], ["Ge", 0.8736, 0.3764, 0.1302], ["Ge", 0.6264, 0.6236, 0.1302], ["Ge", 0.8736, 0.8764, 0.1302], ["Ge", 0.0056, 0.9985, 0.0872], ["Ge", 0.2535, 0.2427, 0.0853], ["Ge", 0.0011, 0.5023, 0.0858], ["Ge", 0.2457, 0.7512, 0.0866], ["Ge", 0.5037, 0.0039, 0.083], ["Ge", 0.7439, 0.2528, 0.0844], ["Ge", 0.4998, 0.502, 0.0857], ["Ge", 0.7526, 0.7433, 0.0837], ["Ge", 0.3794, 0.1311, 0.0351], ["Ge", 0.3616, 0.6183, 0.0442], ["Ge", 0.8755, 0.1182, 0.0461], ["Ge", 0.8752, 0.6126, 0.0365], ["Si", 0.1243, 0.3695, 0.0478], ["Si", 0.1329, 0.8822, 0.0433], ["Si", 0.6249, 0.388, 0.0403], ["Si", 0.6323, 0.8748, 0.0425], ["Si", 0.2786, 0.9712, 0.9991], ["Si", 0.2494, 0.4753, 0.0042], ["Si", 0.7758, 0.9795, 0.0029], ["Si", 0.7699, 0.4639, 0.9925], ["Ge", 0.9798, 0.2684, 0.0052], ["Ge", 0.9876, 0.7777, 0.0012], ["Ge", 0.4788, 0.3022, 0.9919], ["Ge", 0.4809, 0.7614, 0.0063], ["B", 0.4954, 0.9579, 0.5374], ["O", 0.3955, 0.2303, 0.6151], ["Ti", 0.5752, 0.5124, 0.7446], ["N", 0.1483, 0.2509, 0.7148], ["N", 0.9119, 0.2727, 0.7203], ["B", 0.3569, 0.4585, 0.9293], ["Ti", 0.459, 0.9186, 0.6202], ["N", 0.7282, 0.7817, 0.546], ["N", 0.4539, 0.1283, 0.7356], ["B", 0.4211, 0.2486, 0.6546], ["Ti", 0.6822, 0.6214, 0.8276], ["B", 0.2204, 0.3144, 0.6854], ["B", 0.7378, 0.1311, 0.8584], ["O", 0.5767, 0.2767, 0.9469], ["B", 0.9633, 0.305, 0.8085], ["O", 0.1326, 0.5311, 0.9785], ["N", 0.7918, 0.6255, 0.6175], ["N", 0.1289, 0.9532, 0.5448], ["O", 0.8716, 0.4022, 0.8792], ["N", 0.7488, 0.7166, 0.4759], ["Ti", 0.5701, 0.0095, 0.7235], ["O", 0.3359, 0.0298, 0.6115], ["N", 0.6224, 0.2145, 0.5295], ["N", 0.356, 0.4101, 0.9715], ["O", 0.389, 0.3722, 0.4473], ["O", 0.5369, 0.2661, 0.668], ["B", 0.669, 0.7394, 0.5085], ["O", 0.2645, 0.8293, 0.473], ["O", 0.1112, 0.9515, 0.8337], ["B", 0.9027, 0.5208, 0.8744], ["Ti", 0.151, 0.1305, 0.8406], ["Ti", 0.2447, 0.8355, 0.5288], ["O", 0.1167, 0.9008, 0.6494], ["Ti", 0.4916, 0.704, 0.6749], ["Ti", 0.5626, 0.2667, 0.7333], ["O", 0.9706, 0.2353, 0.533], ["Ti", 0.0233, 0.0838, 0.5233], ["O", 0.3325, 0.2494, 0.6844], ["O", 0.5256, 0.645, 0.7864], ["Ti", 0.7769, 0.8651, 0.8692], ["B", 0.0366, 0.9764, 0.6598], ["O", 0.9856, 0.6063, 0.6515], ["B", 0.3711, 0.1642, 0.8664], ["O", 0.9032, 0.9363, 0.821], ["N", 0.1259, 0.1178, 0.9009], ["O", 0.0809, 0.221, 0.965], ["O", 0.8977, 0.3884, 0.7955], ["N", 0.0312, 0.2199, 0.8229], ["Ti", 0.8229, 0.4289, 0.7421], ["O", 0.6367, 0.7437, 0.6975], ["B", 0.0406, 0.161, 0.9308], ["B", 0.0023, 0.9171, 0.8463], ["Ti", 0.0723, 0.587, 0.5376], ["O", 0.4889, 0.1948, 0.8631], ["B", 0.6423, 0.2498, 0.6419], ["N", 0.9854, 0.4958, 0.4949], ["O", 0.5184, 0.9683, 0.6687], ["O", 0.8777, 0.888, 0.9855], ["O", 0.2961, 0.8225, 0.7936], ["Ti", 0.7387, 0.9458, 0.5764], ["O", 0.7107, 0.7832, 0.8273], ["O", 0.3506, 0.7992, 0.6449], ["O", 0.905, 0.5407, 0.7146], ["O", 0.1324, 0.6325, 0.4529], ["O", 0.2458, 0.1816, 0.5682], ["O", 0.3849, 0.5978, 0.5012], ["B", 0.6006, 0.1325, 0.4974], ["B", 0.3214, 0.1421, 0.5981], ["B", 0.4984, 0.6219, 0.4918], ["N", 0.9617, 0.863, 0.8837], ["Ti", 0.6631, 0.6654, 0.5893], ["Ti", 0.1829, 0.9223, 0.7724], ["O", 0.2233, 0.0077, 0.9549], ["O", 0.49, 0.385, 0.7635], ["O", 0.9198, 0.1424, 0.9281], ["N", 0.0145, 0.7581, 0.5276], ["O", 0.722, 0.5393, 0.778], ["B", 0.9151, 0.5975, 0.6166], ["N", 0.5317, 0.0195, 0.4997], ["O", 0.4988, 0.8878, 0.8896], ["O", 0.7167, 0.0688, 0.9688], ["O", 0.5212, 0.693, 0.9594], ["B", 0.024, 0.8822, 0.5405], ["N", 0.9084, 0.9569, 0.5357], ["N", 0.9549, 0.0518, 0.6717], ["B", 0.6743, 0.1922, 0.5692], ["O", 0.7312, 0.0204, 0.8746], ["N", 0.3405, 0.0573, 0.8922], ["Ti", 0.44, 0.7772, 0.7711], ["N", 0.8437, 0.3345, 0.9777], ["O", 0.8869, 0.8731, 0.4476], ["Ti", 0.2404, 0.8379, 0.6859], ["B", 0.0087, 0.8111, 0.9163], ["Ti", 0.8302, 0.1231, 0.6985], ["O", 0.8583, 0.0515, 0.7632], ["O", 0.012, 0.5501, 0.8915], ["N", 0.2494, 0.9734, 0.7182], ["O", 0.7319, 0.1914, 0.6599], ["N", 0.6297, 0.1466, 0.4537], ["N", 0.9152, 0.7563, 0.7027], ["Ti", 0.2743, 0.31, 0.5331], ["Ti", 0.1252, 0.594, 0.928], ["N", 0.7336, 0.235, 0.8856], ["B", 0.7629, 0.3559, 0.8707], ["B", 0.2715, 0.4824, 0.638], ["O", 0.3839, 0.7574, 0.7185], ["Ti", 0.5577, 0.3174, 0.8899], ["O", 0.7375, 0.963, 0.7035], ["Ti", 0.2869, 0.1278, 0.733], ["N", 0.681, 0.1482, 0.7452], ["B", 0.4247, 0.9664, 0.8924], ["O", 0.5657, 0.5409, 0.5689], ["O", 0.5492, 0.7472, 0.6211], ["O", 0.3887, 0.8965, 0.5417], ["Ti", 0.7772, 0.2029, 0.9435], ["Ti", 0.8667, 0.8073, 0.5081], ["O", 0.336, 0.5474, 0.6145], ["B", 0.0291, 0.2623, 0.7177], ["O", 0.4367, 0.4178, 0.901], ["O", 0.8317, 0.6001, 0.8555], ["N", 0.0115, 0.8957, 0.7576], ["O", 0.5483, 0.7229, 0.5083], ["O", 0.7575, 0.1082, 0.5777], ["N", 0.2077, 0.4157, 0.6618], ["O", 0.5861, 0.6227, 0.8745], ["O", 0.2762, 0.5448, 0.9164], ["O", 0.5633, 0.5499, 0.4658], ["O", 0.8342, 0.3171, 0.4607], ["O", 0.6652, 0.4143, 0.8564], ["B", 0.9233, 0.9595, 0.7791], ["O", 0.2252, 0.083, 0.7855], ["O", 0.2857, 0.2266, 0.8478], ["Ti", 0.3352, 0.5446, 0.5532], ["O", 0.2265, 0.2419, 0.4841], ["O", 0.2263, 0.684, 0.5521], ["O", 0.495, 0.5561, 0.6946], ["O", 0.9782, 0.5622, 0.581], ["O", 0.7198, 0.5349, 0.9521], ["O", 0.0378, 0.0677, 0.4682], ["O", 0.7374, 0.7873, 0.9157], ["O", 0.3783, 0.872, 0.9887], ["N", 0.677, 0.3962, 0.7195], ["O", 0.7753, 0.8835, 0.6252], ["B", 0.0129, 0.8042, 0.7265], ["B", 0.7581, 0.1157, 0.7776], ["Ti", 0.8841, 0.3649, 0.5111], ["N", 0.566, 0.962, 0.5747], ["Ti", 0.6004, 0.3825, 0.5545], ["Ti", 0.7689, 0.8223, 0.6785], ["O", 0.1302, 0.7614, 0.7205], ["O", 0.7543, 0.4224, 0.5364], ["O", 0.4189, 0.3799, 0.5419], ["N", 0.0564, 0.7504, 0.9475], ["B", 0.9353, 0.6321, 0.6891], ["N", 0.2003, 0.457, 0.5431], ["B", 0.2284, 0.0615, 0.917], ["N", 0.638, 0.2832, 0.6], ["O", 0.5381, 0.9039, 0.7642], ["O", 0.7461, 0.1526, 0.817], ["Ti", 0.6394, 0.6594, 0.9245]]}, "structure_after_r2scan": {"lattice_angstrom": [[11.229, 0.0, 0.0], [0.0, 11.229, 0.0], [0.0, 0.0, 32.354]], "sites_fractional": [["Ge", 0.9807, 0.9828, 0.4264], ["Ge", 0.2708, 0.2719, 0.4321], ["Ge", 0.0236, 0.5193, 0.4413], ["Ge", 0.2263, 0.7399, 0.4317], ["Ge", 0.5265, 0.0167, 0.4413], ["Ge", 0.7321, 0.2386, 0.4278], ["Ge", 0.4851, 0.4758, 0.4252], ["Ge", 0.7695, 0.7643, 0.4248], ["Ge", 0.3738, 0.1132, 0.395], ["Ge", 0.3685, 0.6252, 0.39], ["Ge", 0.8658, 0.1216, 0.3862], ["Ge", 0.8819, 0.6137, 0.3903], ["Si", 0.1258, 0.3818, 0.393], ["Si", 0.1245, 0.8746, 0.3869], ["Si", 0.6274, 0.3744, 0.385], ["Si", 0.624, 0.8822, 0.3908], ["Si", 0.2505, 0.9989, 0.3476], ["Si", 0.2455, 0.4996, 0.3472], ["Si", 0.7446, 0.9969, 0.3452], ["Si", 0.7514, 0.4994, 0.3461], ["Ge", 0.0025, 0.2535, 0.3486], ["Ge", 0.9998, 0.7474, 0.346], ["Ge", 0.4967, 0.2436, 0.3476], ["Ge", 0.5001, 0.7523, 0.3484], ["Ge", 0.1264, 0.1236, 0.3037], ["Ge", 0.3736, 0.3764, 0.3037], ["Ge", 0.1264, 0.6236, 0.3037], ["Ge", 0.3736, 0.8764, 0.3037], ["Ge", 0.6264, 0.1236, 0.3037], ["Ge", 0.8736, 0.3764, 0.3037], ["Ge", 0.6264, 0.6236, 0.3037], ["Ge", 0.8736, 0.8764, 0.3037], ["Ge", 0.0014, 0.9986, 0.2593], ["Ge", 0.2486, 0.2514, 0.2593], ["Ge", 0.0014, 0.4986, 0.2593], ["Ge", 0.2486, 0.7514, 0.2593], ["Ge", 0.5014, 0.9986, 0.2593], ["Ge", 0.7486, 0.2514, 0.2593], ["Ge", 0.5014, 0.4986, 0.2593], ["Ge", 0.7486, 0.7514, 0.2593], ["Ge", 0.3736, 0.1236, 0.216], ["Ge", 0.3736, 0.6236, 0.216], ["Ge", 0.8736, 0.1236, 0.216], ["Ge", 0.8736, 0.6236, 0.216], ["Si", 0.1264, 0.3764, 0.2159], ["Si", 0.1264, 0.8764, 0.2159], ["Si", 0.6264, 0.3764, 0.2159], ["Si", 0.6264, 0.8764, 0.2159], ["Si", 0.2486, 0.9986, 0.1735], ["Si", 0.2486, 0.4986, 0.1735], ["Si", 0.7486, 0.9986, 0.1735], ["Si", 0.7486, 0.4986, 0.1735], ["Ge", 0.0014, 0.2514, 0.1735], ["Ge", 0.0014, 0.7514, 0.1735], ["Ge", 0.5014, 0.2514, 0.1735], ["Ge", 0.5014, 0.7514, 0.1735], ["Ge", 0.1264, 0.1236, 0.1302], ["Ge", 0.3736, 0.3764, 0.1302], ["Ge", 0.1264, 0.6236, 0.1302], ["Ge", 0.3736, 0.8764, 0.1302], ["Ge", 0.6264, 0.1236, 0.1302], ["Ge", 0.8736, 0.3764, 0.1302], ["Ge", 0.6264, 0.6236, 0.1302], ["Ge", 0.8736, 0.8764, 0.1302], ["Ge", 0.0042, 0.9999, 0.0876], ["Ge", 0.2541, 0.2419, 0.0859], ["Ge", 0.0005, 0.5036, 0.0866], ["Ge", 0.2461, 0.7518, 0.0869], ["Ge", 0.5025, 0.0045, 0.0834], ["Ge", 0.7434, 0.2539, 0.0849], ["Ge", 0.4979, 0.5036, 0.086], ["Ge", 0.7524, 0.7437, 0.084], ["Ge", 0.3793, 0.132, 0.0348], ["Ge", 0.3615, 0.6206, 0.0431], ["Ge", 0.8751, 0.1206, 0.0459], ["Ge", 0.8768, 0.6145, 0.0363], ["Si", 0.1242, 0.37, 0.0494], ["Si", 0.133, 0.8841, 0.0441], ["Si", 0.6251, 0.3913, 0.041], ["Si", 0.6315, 0.8754, 0.043], ["Si", 0.2778, 0.9719, 0.9995], ["Si", 0.2471, 0.4749, 0.005], ["Si", 0.7758, 0.9793, 0.0037], ["Si", 0.7683, 0.4683, 0.9929], ["Ge", 0.9788, 0.2732, 0.0063], ["Ge", 0.9905, 0.7794, 0.002], ["Ge", 0.4807, 0.3046, 0.9935], ["Ge", 0.4825, 0.7639, 0.0053], ["B", 0.4932, 0.956, 0.5389], ["O", 0.383, 0.262, 0.6193], ["Ti", 0.59, 0.5298, 0.7467], ["N", 0.1543, 0.2675, 0.7174], ["N", 0.9175, 0.2872, 0.7225], ["B", 0.3621, 0.4649, 0.9319], ["Ti", 0.459, 0.928, 0.6209], ["N", 0.7217, 0.7785, 0.5457], ["N", 0.4623, 0.1483, 0.7334], ["B", 0.4206, 0.2819, 0.6578], ["Ti", 0.6901, 0.6424, 0.8269], ["B", 0.2221, 0.3414, 0.6893], ["B", 0.7408, 0.139, 0.8612], ["O", 0.5814, 0.2777, 0.9494], ["B", 0.9801, 0.3265, 0.8091], ["O", 0.1296, 0.528, 0.9789], ["N", 0.7741, 0.5896, 0.6089], ["N", 0.1233, 0.9469, 0.545], ["O", 0.876, 0.4074, 0.8799], ["N", 0.7432, 0.7129, 0.4758], ["Ti", 0.5707, 0.024, 0.7249], ["O", 0.3544, 0.0545, 0.6173], ["N", 0.6215, 0.2085, 0.531], ["N", 0.3561, 0.411, 0.9731], ["O", 0.3919, 0.3656, 0.4468], ["O", 0.5398, 0.2931, 0.6682], ["B", 0.6626, 0.739, 0.5077], ["O", 0.2649, 0.83, 0.4743], ["O", 0.1225, 0.967, 0.8363], ["B", 0.906, 0.5266, 0.8752], ["Ti", 0.1542, 0.147, 0.8424], ["Ti", 0.2444, 0.834, 0.5302], ["O", 0.127, 0.9225, 0.6542], ["Ti", 0.5191, 0.7336, 0.6781], ["Ti", 0.5742, 0.2866, 0.7328], ["O", 0.9642, 0.2304, 0.534], ["Ti", 0.014, 0.0771, 0.5249], ["O", 0.3412, 0.2919, 0.6901], ["O", 0.5423, 0.6648, 0.7882], ["Ti", 0.789, 0.8764, 0.8711], ["B", 0.0381, 0.9885, 0.6636], ["O", 0.9549, 0.6425, 0.6464], ["B", 0.371, 0.1747, 0.8704], ["O", 0.9142, 0.9599, 0.8246], ["N", 0.1235, 0.1258, 0.9028], ["O", 0.0806, 0.2321, 0.9659], ["O", 0.9289, 0.4181, 0.795], ["N", 0.0305, 0.2301, 0.824], ["Ti", 0.8392, 0.4498, 0.7422], ["O", 0.671, 0.7652, 0.6971], ["B", 0.0389, 0.1675, 0.9327], ["B", 0.0131, 0.9327, 0.8488], ["Ti", 0.0706, 0.5813, 0.5385], ["O", 0.49, 0.2005, 0.8665], ["B", 0.6422, 0.2666, 0.6423], ["N", 0.9835, 0.4911, 0.4951], ["O", 0.5241, 0.956, 0.672], ["O", 0.8792, 0.8888, 0.987], ["O", 0.307, 0.8395, 0.7968], ["Ti", 0.7401, 0.9418, 0.5774], ["O", 0.7277, 0.8008, 0.8271], ["O", 0.352, 0.8135, 0.6458], ["O", 0.9163, 0.5606, 0.7127], ["O", 0.1271, 0.6359, 0.4543], ["O", 0.2537, 0.1848, 0.5693], ["O", 0.379, 0.5959, 0.4996], ["B", 0.5983, 0.1288, 0.4986], ["B", 0.3275, 0.163, 0.6016], ["B", 0.4933, 0.6203, 0.4911], ["N", 0.9725, 0.8703, 0.8847], ["Ti", 0.6508, 0.6566, 0.5865], ["Ti", 0.1936, 0.939, 0.7748], ["O", 0.2173, 0.0093, 0.9561], ["O", 0.5034, 0.4019, 0.7641], ["O", 0.9189, 0.1435, 0.9325], ["N", 0.0063, 0.7503, 0.5312], ["O", 0.738, 0.5554, 0.7795], ["B", 0.8994, 0.5901, 0.6128], ["N", 0.5283, 0.0155, 0.5005], ["O", 0.4932, 0.8946, 0.8926], ["O", 0.7134, 0.064, 0.969], ["O", 0.5273, 0.6988, 0.9582], ["B", 0.0189, 0.8749, 0.5426], ["N", 0.9027, 0.9495, 0.5374], ["N", 0.9465, 0.054, 0.6741], ["B", 0.6734, 0.1895, 0.5706], ["O", 0.7318, 0.027, 0.8764], ["N", 0.3381, 0.0676, 0.8952], ["Ti", 0.4493, 0.7964, 0.774], ["N", 0.8415, 0.3377, 0.9801], ["O", 0.8859, 0.8674, 0.4485], ["Ti", 0.2547, 0.8586, 0.6889], ["B", 0.0156, 0.8155, 0.9175], ["Ti", 0.8296, 0.1436, 0.7006], ["O", 0.8621, 0.0673, 0.7654], ["O", 0.0178, 0.5543, 0.8913], ["N", 0.2626, 0.9967, 0.721], ["O", 0.7316, 0.213, 0.6627], ["N", 0.6273, 0.1435, 0.4549], ["N", 0.9355, 0.7773, 0.7053], ["Ti", 0.2716, 0.3082, 0.5316], ["Ti", 0.1281, 0.5951, 0.9288], ["N", 0.7376, 0.2403, 0.8894], ["B", 0.7669, 0.3597, 0.8732], ["B", 0.2619, 0.4961, 0.6392], ["O", 0.3993, 0.7816, 0.721], ["Ti", 0.5612, 0.3233, 0.892], ["O", 0.7351, 0.993, 0.705], ["Ti", 0.2948, 0.1505, 0.7361], ["N", 0.6859, 0.1677, 0.7486], ["B", 0.4212, 0.9752, 0.8954], ["O", 0.5432, 0.5375, 0.5657], ["O", 0.5523, 0.7478, 0.6226], ["O", 0.3848, 0.8995, 0.5466], ["Ti", 0.7744, 0.2031, 0.9469], ["Ti", 0.8616, 0.8001, 0.5095], ["O", 0.3311, 0.5486, 0.6139], ["B", 0.0347, 0.2764, 0.7199], ["O", 0.4464, 0.4293, 0.9046], ["O", 0.8335, 0.6081, 0.8586], ["N", 0.021, 0.9166, 0.7614], ["O", 0.5414, 0.7237, 0.507], ["O", 0.7546, 0.1044, 0.581], ["N", 0.1948, 0.4401, 0.6659], ["O", 0.5935, 0.6334, 0.8735], ["O", 0.2814, 0.5514, 0.9192], ["O", 0.5609, 0.5455, 0.467], ["O", 0.8332, 0.3105, 0.4614], ["O", 0.6678, 0.4144, 0.8585], ["B", 0.9317, 0.9804, 0.7823], ["O", 0.237, 0.101, 0.7884], ["O", 0.2869, 0.2429, 0.8534], ["Ti", 0.3379, 0.5428, 0.5529], ["O", 0.2211, 0.241, 0.4826], ["O", 0.2244, 0.6813, 0.5517], ["O", 0.5164, 0.5856, 0.6986], ["O", 0.9771, 0.5483, 0.5819], ["O", 0.7221, 0.538, 0.9518], ["O", 0.0301, 0.0626, 0.4699], ["O", 0.7461, 0.7948, 0.9168], ["O", 0.3762, 0.8724, 0.9882], ["N", 0.6916, 0.4155, 0.7205], ["O", 0.7854, 0.8774, 0.6256], ["B", 0.0278, 0.8247, 0.7307], ["B", 0.7628, 0.1314, 0.7805], ["Ti", 0.8801, 0.3614, 0.5114], ["N", 0.5677, 0.9588, 0.5752], ["Ti", 0.5957, 0.3799, 0.553], ["Ti", 0.7947, 0.8593, 0.6818], ["O", 0.1486, 0.7874, 0.7266], ["O", 0.7457, 0.4221, 0.5336], ["O", 0.4169, 0.3725, 0.5388], ["N", 0.0594, 0.7508, 0.9486], ["B", 0.9375, 0.6569, 0.6876], ["N", 0.2003, 0.4549, 0.5435], ["B", 0.2244, 0.0678, 0.9188], ["N", 0.6368, 0.285, 0.5996], ["O", 0.5452, 0.9251, 0.7681], ["O", 0.7525, 0.165, 0.8204], ["Ti", 0.6475, 0.6665, 0.9236]]}, "definitions": "The barrier for holes is the channel's valence edge less the insulator's, and that for electrons is the insulator's conduction edge less the channel's. By our own rule, the glass's valence edge passes over one filled level for every 20 anions, which in oxides usually puts it 0.2 to 0.7 eV under the highest, and with nitrogen can put it further. Its conduction edge passes over up to as many empty levels that are spread over fewer than ten atoms.", "run_times": ["r²SCAN and HSE06 on the channel's crystal in our DFT code (8 atoms): 227 s on 16 vCPUs (AMD EPYC).", "melt, quench and vibrations of the glass with PET-MAD, 6 runs (121 atoms): 1,497 to 3,290 s each on 4 vCPUs (AMD EPYC, Intel Xeon).", "r²SCAN relaxation of the glass in our DFT code, 6 runs (121 atoms): 333 to 640 s each on 16 vCPUs (AMD EPYC, Intel Xeon).", "levels of the glass in our DFT code, once with HSE06 and twice with dielectric-dependent PBE0, 6 runs (121 atoms): 340 to 1,457 s each on 16 vCPUs (AMD EPYC, Intel Xeon).", "melt and quench of the insulator on the channel with PET-MAD, 10 runs (248 atoms): 728 to 1,962 s each on 16 vCPUs (AMD EPYC, Intel Xeon).", "r²SCAN relaxation of the stack in our DFT code, 10 runs (248 atoms): 238 to 634 s each on 16 vCPUs (AMD EPYC, Intel Xeon)."]}